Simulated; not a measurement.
{"formula": "ZnTa2O6", "space_group": "Pbcn", "property": "thermal expansion", "method": {"name": "the quasi-harmonic approximation to first order (Grüneisen's relation), by finite displacements in r²SCAN", "program": "The DFT code for the forces and stresses, with our own scripts for the phonons and their sums", "known_error": "In our test of r²SCAN on 31 insulators without moments, mostly simple and all bonded in three dimensions, the mean coefficient near 300 K was typically 9% from the measured one, and nine in ten were within 20%, while the seven whose axes were compared, all uniaxial, were typically 1 × 10⁻⁶/K off along an axis and 4 at worst, which a crystal that expands more may exceed."}, "notes": ["The phonons are frozen waves at 4 special wavevectors, in supercells of up to 72 atoms, with the crystal pulled and pushed by up to 0.8%.", "The modes and the stiffness are kept as at 0 K, so above 300 K a real crystal's coefficient usually rises further than these do.", "The full quasi-harmonic approximation, which lets the crystal soften as it swells and here, as a simplification, takes each frequency as a straight line in the strain, tends to overshoot in insulators.", "The listed modes are at the volume of 0 K, and their Grüneisen parameters are for pressure from all sides. A single mode's is less sure than a group's, above all at a low frequency.", "Left out are defects, melting and other changes of phase, and any anharmonicity beyond the modes' shift with strain.", "A mean coefficient is over the directions, and at one temperature unless a range is named. The bulk moduli are Reuss's bound. Those at 0 and 300 K are the static lattice's at those temperatures' volumes, so they have only the softening that comes from swelling. The modes are grouped by frequency, and their Grüneisen parameters are weighted by heat capacity. Those, the thermal pressures and any compliances are at the volume of 0 K with zero-point motion, and the mean coefficient is the thermal pressure over three times the modulus there.", "Wavevectors q are in the reciprocal axes of the conventional cell.", "The values leave out spin–orbit coupling.", "The remaining notes are on the crystal's structure and ground state.", "In a wide-gap oxide of Ti, V, Nb, Ta, Mo or W, the gap in r²SCAN is typically 0 to 15% below the measured edge of absorption, by our tests."], "structure": {"cell": {"a": 4.707, "b": 17.119, "c": 5.059}, "sites": [["Zn", "4c", 0, 0.1022, 0.25], ["Ta", "4c", 0, 0.444, 0.25], ["Ta", "4c", 0, 0.7802, 0.25], ["O", "8d", 0.2187, 0.4646, 0.5719], ["O", "8d", 0.2299, 0.1286, 0.5987], ["O", "8d", 0.239, 0.2106, 0.0738]], "relaxed_in": "r²SCAN", "starting_structure": "a measured one from the Crystallography Open Database"}, "values": {"mean_linear_expansion_at_300_K_1e-6_per_K": 6.1, "expansion_by_axis_at_300_K_1e-6_per_K": {"a": 6.0, "b": 4.9, "c": 7.3}, "thermal_pressure_by_axis_at_300_K_MPa_per_K": {"a": 3.3, "b": 2.9, "c": 3.8}, "compliances_at_0_K_per_TPa": {"S11": 5.88, "S22": 5.8, "S33": 5.08, "S12": -1.74, "S13": -2.14, "S23": -1.67}, "mean_linear_expansion_by_temperature_1e-6_per_K": {"100 K": 3.1, "200 K": 5.0, "300 K": 6.1, "400 K": 6.7, "500 K": 7.0, "700 K": 7.4, "1000 K": 7.6, "1300 K": 7.7}, "mean_linear_expansion_from_300_to_1000_K_1e-6_per_K": 7.2, "fully_quasi_harmonic_expansion_at_300_K_1e-6_per_K": 6.3, "mean_gruneisen_parameter_at_300_K": 1.17, "mean_frequency_by_third_of_the_modes_cm-1": {"lowest": 135, "middle": 330, "highest": 615}, "gruneisen_parameter_by_third_of_the_modes": {"lowest": 1.6, "middle": 0.7, "highest": 1.2}, "part_of_mean_expansion_by_third_of_the_modes_1e-6_per_K": {"lowest": 3.4, "middle": 1.3, "highest": 1.4}, "thermal_pressure_at_300_K_MPa_per_K": 3.2, "zero_point_swelling_percent_of_volume": 0.55, "volume_at_300_K_Å3_per_atom": 11.42, "density_at_300_K_g_per_cm3": 8.45, "static_bulk_modulus_GPa": 181, "bulk_modulus_at_0_K_GPa": 177, "bulk_modulus_at_300_K_GPa": 174, "heat_capacity_at_constant_pressure_at_300_K_J_per_K_mol_atoms": 19.1, "specific_heat_at_300_K_J_per_g_K": 0.329, "calculated_wavevectors": [{"at": "q = (0, 1/2, 0)", "percent_of_zone": 25.0, "modes_as_cm-1_and_gruneisen_parameter": [[21, 5.0], [21, 5.0], [28, 0.8], [28, 0.8], [51, 3.2], [51, 3.2], [52, 3.5], [52, 3.5], [72, 2.1], [72, 2.1], [95, 2.1], [95, 2.1], [106, 1.9], [106, 1.9], [138, 3.1], [138, 3.1], [141, 2.1], [141, 2.1], [143, 2.0], [143, 2.0], [148, 2.8], [148, 2.8], [155, 1.7], [155, 1.7], [163, 0.9], [163, 0.9], [173, 0.8], [173, 0.8], [176, 0.69], [176, 0.69], [189, -0.15], [189, -0.15], [199, 0.16], [199, 0.16], [210, 0.59], [210, 0.59], [214, 1.62], [214, 1.62], [234, -0.04], [234, -0.04], [256, 0.61], [256, 0.61], [257, 0.97], [257, 0.97], [269, 1.25], [269, 1.25], [281, 0.63], [281, 0.63], [299, 0.84], [299, 0.84], [304, -0.09], [304, -0.09], [339, 0.65], [339, 0.65], [351, 1.44], [351, 1.44], [363, -0.12], [363, -0.12], [369, 1.17], [369, 1.17], [381, 0.82], [381, 0.82], [396, 1.5], [396, 1.5], [397, 0.26], [397, 0.26], [403, 1.21], [403, 1.21], [414, 0.47], [414, 0.47], [439, 0.57], [439, 0.57], [464, 1.27], [464, 1.27], [465, 1.91], [465, 1.91], [473, 1.2], [473, 1.2], [507, 1.53], [507, 1.53], [520, 1.26], [520, 1.26], [525, 1.14], [525, 1.14], [538, 1.21], [538, 1.21], [584, 1.43], [584, 1.43], [594, 1.46], [594, 1.46], [596, 1.64], [596, 1.64], [615, 1.38], [615, 1.38], [628, 1.53], [628, 1.53], [674, 0.87], [674, 0.87], [709, 0.84], [709, 0.84], [726, 0.79], [726, 0.79], [805, 0.78], [805, 0.78], [818, 0.89], [818, 0.89], [887, 0.56], [887, 0.56]]}, {"at": "q = (0, 1/2, 1/2)", "percent_of_zone": 25.0, "modes_as_cm-1_and_gruneisen_parameter": [[62, 1.9], [62, 1.9], [62, 1.9], [62, 1.9], [88, 1.5], [88, 1.5], [88, 1.5], [88, 1.5], [106, 2.0], [106, 2.0], [106, 2.0], [106, 2.0], [111, 1.6], [111, 1.6], [111, 1.6], [111, 1.6], [141, 1.0], [141, 1.0], [141, 1.0], [141, 1.0], [162, 1.1], [162, 1.1], [162, 1.1], [162, 1.1], [181, 0.57], [181, 0.57], [181, 0.57], [181, 0.57], [196, 1.7], [196, 1.7], [196, 1.7], [196, 1.7], [218, 1.2], [218, 1.2], [218, 1.2], [218, 1.2], [240, 0.52], [240, 0.52], [240, 0.52], [240, 0.52], [257, 0.44], [257, 0.44], [257, 0.44], [257, 0.44], [260, 0.26], [260, 0.26], [260, 0.26], [260, 0.26], [292, 0.51], [292, 0.51], [292, 0.51], [292, 0.51], [342, 0.37], [342, 0.37], [342, 0.37], [342, 0.37], [356, 1.15], [356, 1.15], [356, 1.15], [356, 1.15], [380, 1.1], [380, 1.1], [380, 1.1], [380, 1.1], [407, 0.95], [407, 0.95], [407, 0.95], [407, 0.95], [430, 1.22], [430, 1.22], [430, 1.22], [430, 1.22], [456, 1.36], [456, 1.36], [456, 1.36], [456, 1.36], [491, 1.29], [491, 1.29], [491, 1.29], [491, 1.29], [516, 1.26], [516, 1.26], [516, 1.26], [516, 1.26], [540, 1.46], [540, 1.46], [540, 1.46], [540, 1.46], [582, 1.22], [582, 1.22], [582, 1.22], [582, 1.22], [632, 1.41], [632, 1.41], [632, 1.41], [632, 1.41], [699, 0.87], [699, 0.87], [699, 0.87], [699, 0.87], [778, 0.64], [778, 0.64], [778, 0.64], [778, 0.64], [855, 0.73], [855, 0.73], [855, 0.73], [855, 0.73]]}, {"at": "q = (1/2, 1/2, 0)", "percent_of_zone": 25.0, "modes_as_cm-1_and_gruneisen_parameter": [[57, 2.3], [57, 2.3], [62, 1.5], [62, 1.5], [75, 1.2], [75, 1.2], [85, 0.5], [85, 0.5], [111, 2.3], [111, 2.3], [115, 1.1], [115, 1.1], [120, 2.6], [120, 2.6], [128, 1.2], [128, 1.2], [145, 1.8], [145, 1.8], [152, 2.1], [152, 2.1], [154, 1.6], [154, 1.6], [160, 1.5], [160, 1.5], [171, 0.66], [171, 0.66], [173, 1.44], [173, 1.44], [177, 1.41], [177, 1.41], [197, 1.17], [197, 1.17], [202, -0.31], [202, -0.31], [213, 0.91], [213, 0.91], [243, -0.33], [243, -0.33], [246, -0.03], [246, -0.03], [248, -0.07], [248, -0.07], [264, 0.45], [264, 0.45], [265, 0.79], [265, 0.79], [274, 0.21], [274, 0.21], [304, 0.79], [304, 0.79], [313, 0.28], [313, 0.28], [329, 1.46], [329, 1.46], [331, 0.34], [331, 0.34], [343, 0.55], [343, 0.55], [359, -0.14], [359, -0.14], [362, 1.63], [362, 1.63], [368, 1.91], [368, 1.91], [399, 0.74], [399, 0.74], [415, 1.73], [415, 1.73], [420, 0.92], [420, 0.92], [437, 1.48], [437, 1.48], [446, 1.28], [446, 1.28], [452, 1.41], [452, 1.41], [457, 1.15], [457, 1.15], [473, 1.31], [473, 1.31], [486, 1.1], [486, 1.1], [536, 0.99], [536, 0.99], [553, 1.39], [553, 1.39], [570, 1.24], [570, 1.24], [592, 1.4], [592, 1.4], [603, 1.39], [603, 1.39], [605, 1.29], [605, 1.29], [648, 1.02], [648, 1.02], [651, 0.92], [651, 0.92], [705, 0.86], [705, 0.86], [778, 0.78], [778, 0.78], [790, 0.85], [790, 0.85], [856, 0.71], [856, 0.71], [860, 0.7], [860, 0.7]]}, {"at": "q = (1/2, 1/2, 1/2)", "percent_of_zone": 25.0, "modes_as_cm-1_and_gruneisen_parameter": [[54, 2.6], [54, 2.6], [54, 2.6], [54, 2.6], [86, 1.5], [86, 1.5], [86, 1.5], [86, 1.5], [100, 0.8], [100, 0.8], [100, 0.8], [100, 0.8], [109, 0.8], [109, 0.8], [109, 0.8], [109, 0.8], [130, 1.7], [130, 1.7], [130, 1.7], [130, 1.7], [147, 1.7], [147, 1.7], [147, 1.7], [147, 1.7], [173, 2.0], [173, 2.0], [173, 2.0], [173, 2.0], [205, 2.21], [205, 2.21], [205, 2.21], [205, 2.21], [237, 0.08], [237, 0.08], [237, 0.08], [237, 0.08], [244, 0.81], [244, 0.81], [244, 0.81], [244, 0.81], [269, -0.38], [269, -0.38], [269, -0.38], [269, -0.38], [287, -0.44], [287, -0.44], [287, -0.44], [287, -0.44], [306, 0.98], [306, 0.98], [306, 0.98], [306, 0.98], [333, 0.3], [333, 0.3], [333, 0.3], [333, 0.3], [344, 0.94], [344, 0.94], [344, 0.94], [344, 0.94], [379, 1.69], [379, 1.69], [379, 1.69], [379, 1.69], [384, 1.31], [384, 1.31], [384, 1.31], [384, 1.31], [403, 1.48], [403, 1.48], [403, 1.48], [403, 1.48], [453, 1.17], [453, 1.17], [453, 1.17], [453, 1.17], [477, 1.28], [477, 1.28], [477, 1.28], [477, 1.28], [513, 1.15], [513, 1.15], [513, 1.15], [513, 1.15], [558, 1.46], [558, 1.46], [558, 1.46], [558, 1.46], [573, 1.2], [573, 1.2], [573, 1.2], [573, 1.2], [602, 1.02], [602, 1.02], [602, 1.02], [602, 1.02], [689, 1.05], [689, 1.05], [689, 1.05], [689, 1.05], [791, 0.77], [791, 0.77], [791, 0.77], [791, 0.77], [844, 0.71], [844, 0.71], [844, 0.71], [844, 0.71]]}]}, "measured": ["Measured: volume 11.32 Å³/atom (diffraction)."], "ground_state": {"method": "r²SCAN", "program": "dft", "energy_above_hull_meV_per_atom": 0, "magnetic_order": "none"}, "notes_on_the_results": {"notes": ["As a check, a set that samples the zone more coarsely (one special wavevector, in a supercell of 72 atoms) gives a mean coefficient of 5.8 × 10⁻⁶/K and a mean Grüneisen parameter of 1.11, both at 300 K. Along an axis the two sets' coefficients differ by up to 1.2 × 10⁻⁶/K. Both sets were chosen by the learned potentials PET-OMAD and PET-MAD, which give 5.9 and 6.0 × 10⁻⁶/K for the mean coefficient at 300 K, on structures that the potentials relaxed and DFT didn't.", "In the coarser set of wavevectors, the Grüneisen parameters of the groups of modes differ by up to 0.15, and their mean frequencies by up to 4%.", "Modes with a negative Grüneisen parameter cancel 1% of what the rest adds to the mean coefficient. In the coarser set that share is 0%.", "In DFT the crystal has no imaginary mode at the wavevectors that were calculated for these numbers, near the volume that zero-point motion gives it. It is stable throughout the zone in the learned potentials PET-OMAD, PET-MAD and PET-OMat, on structures that the potentials relaxed and DFT didn't.", "A separate calculation of its harmonic spectrum, by frozen waves, found no imaginary mode at its own wavevectors."]}, "run_times": {"this_property": ["The learned potential PET-OMAD, relaxation, and quasi-harmonic phonons in supercells (36-atom unit cell): 3.7 min on 16 vCPUs (Intel Xeon).", "The learned potential PET-MAD, relaxation, and quasi-harmonic phonons in supercells (36-atom unit cell): 4.9 min on 16 vCPUs (Intel Xeon).", "The learned potential PET-OMat, relaxation, and quasi-harmonic phonons in supercells (36-atom unit cell): 3.6 min on 16 vCPUs (Intel Xeon).", "r²SCAN single point, 466 runs: from 8 s (36 atoms, 60 k-points) to 73 s (72 atoms, 25 k-points) on 16 vCPUs, summing to 4.0 h.", "Together these used 67 vCPU-hours."]}}